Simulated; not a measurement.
{"formula": "Rb3LiPu2Se6", "space_group": "C2/m", "property": "effective masses", "method": {"name": "r²SCAN+rVV10 without spin–orbit coupling or phonons, as the bare bands' conductivity masses, averaged over each edge's carriers at 300 K", "program": "The DFT code and BoltzTraP2 26.3.1"}, "notes": ["A carrier's mass is the harmonic mean over directions.", "The distance to the next band is the least at one k-point, among the states within 0.1 eV of the edge.", "A density-of-states mass is that of one band with both spins which would hold as many carriers.", "The moments are held in their order, which a real crystal may have lost at 300 K. Another order, even of nearly the same energy, can halve or double a heavy mass.", "Values are capped at 50 mₑ. A heavier mass is only rough, and the interpolation's noise can make it far too light.", "In reality an actinide's 5f bands are much changed by spin–orbit coupling and by correlation, which are left out, so the figures for any edge that is made of them are only a rough guide.", "Coordinates of k are in the reciprocal axes of the conventional cell.", "The remaining notes are on the crystal's structure and ground state.", "A partly filled 5f shell has several states in r²SCAN, and a calculation can end in one that is up to 0.1 eV per atom above the lowest, with another gap and another ranking of the magnetic orders.", "r²SCAN puts the filled 5f levels of plutonium too high and the empty ones too low, so the real gap may be much wider than r²SCAN's.", "r²SCAN+rVV10 can choose the wrong magnetic order, or give one to a crystal that really has none."], "caution": "Some of these results are doubtful; see the notes after them.", "structure": {"cell": {"a": 7.391, "b": 12.81, "c": 8.057, "beta": 107.61}, "sites": [["Rb", "2a", 0, 0, 0], ["Rb", "4g", 0, 0.3409, 0], ["Li", "2d", 0, 0.5, 0.5], ["Pu", "4h", 0, 0.1674, 0.5], ["Se", "4i", 0.2207, 0, 0.6865], ["Se", "8j", 0.236, 0.3277, 0.6924]], "relaxed_in": "r²SCAN+rVV10", "starting_structure": "a calculated one from the Alexandria database"}, "values": {"electron_mass_mₑ": 6.8, "electron_masses_by_direction_mₑ": {"along a": 4.2, "along b": 4.9, "normal to the ab plane": "over 50"}, "electron_density_of_states_mass_mₑ": 8.1, "effective_density_of_conduction_states_at_300_K_per_cm3": 5.7e+20, "conduction_bottom_at": "zone-boundary point k = (0.5, 0.5, 0)", "distance_to_the_next_conduction_band_of_its_spin_eV": 0.02, "distance_to_the_conduction_bottom_of_the_other_spin_eV": 1.64, "hole_mass_mₑ": 7.9, "hole_masses_by_direction_mₑ": {"along b": 5.3, "at 2° from a": 6.3, "at 2° from the normal to the ab plane": 33}, "hole_density_of_states_mass_mₑ": 7.4, "effective_density_of_valence_states_at_300_K_per_cm3": 5e+20, "valence_top_at": "Γ", "distance_to_the_next_valence_band_of_its_spin_eV": 0.0, "distance_to_the_valence_top_of_the_other_spin_eV": 0.56}, "ground_state": {"method": "r²SCAN+rVV10", "program": "dft", "energy_above_hull_meV_per_atom": 45, "magnetic_order": "ferromagnetic", "kind_of_order_is_decided_in_this_method": false}, "notes_on_the_results": {"notes": ["Electrons, whose edge lies at the zone-boundary point k = (0.5, 0.5, 0): 4.24 mₑ along a, 4.90 along b and 290 normal to the ab plane, with a harmonic mean of 6.77. Their density-of-states mass, that of one band with both spins which would hold as many carriers as all their valleys do, is 8.07 mₑ. At the edge's own wavevector, the next band of its spin lies 0.19 eV higher. Among the states within 0.1 eV of the edge, that vertical distance falls to about 0.02 eV. The other spin's edge lies about 1.64 eV higher.", "HSE06 puts the conduction bottom at Γ, so the electrons' masses may differ from these.", "HSE06 puts the valence top at zone-boundary point k = (0.5, 0.5, 0), so the holes' masses may differ from these.", "The gap of these bands, 0.37 eV, is well under HSE06's, 1.23, so their edges may be other states than the real ones, or have other shapes.", "The remaining notes are on the crystal's structure and ground state.", "The ground state's moments on plutonium are the spins alone, without the orbital moments that spin–orbit coupling brings. The real moments on plutonium, and their order, may be quite different, or they may vanish.", "The magnetic order is undecided, since the states that were compared may fill their orbitals differently."], "on_the_method": {"known_error": "We have no test on magnets or on bands as narrow as its electrons' and holes', whose masses depend strongly on the functional, and whose real carriers often hop as small polarons."}}, "run_times": {"this_property": ["r²SCAN+rVV10 single point with band energies, 5 runs (12 atoms, 108 k-points, spin-polarised): from 86 s (bands at 296 k-points) to 3.3 min (bands at 320 k-points) on 16 vCPUs, summing to 11 min.", "BoltzTraP2, band interpolation and Boltzmann transport (12 atoms, 8 bands, 570 irreducible k-points): 6 s on 4 vCPUs (AMD EPYC).", "Together these used 3.0 vCPU-hours."]}}